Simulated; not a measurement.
{"material": "amorphous SiO₂/largely crystalline HfO₂ with an oxide layer of Sc, at 10.9×10¹⁴ cations/cm²", "family": "thinner and thicker dipole layers between amorphous silica and largely crystalline hafnia", "design": {"dopant": "Sc", "codopant": null, "share": 50, "cations": 12}, "added_cations_1e14_per_cm2": {"Sc": 10.88}, "method": "Learned potentials made this structure. NEP89 quenched the two films, and PET-MAD relaxed them, and then, with every mass set to 25 u, melted the middle of the stack at 5000 K, held it at 3200 K for 4.5 ps, cooled it to 1400 K in 9 ps and then to 100 K, and relaxed it. r²SCAN at 500 eV (PAW, Γ point, dipole correction) then relaxed it for up to 12 steps, towards 0.12 eV/Å. Atoms tagged 0 stayed where the potentials put them, and those tagged 2 moved as one body. The undoped stacks' and crystalline oxides' values were calculated beforehand in the DFT code, with the same PAW files. A threshold shift is the vacuum step of a blank, which is the same stack with a layer of HfO₂, less this stack's. The blank's layer has as many cations as this one. What HSE06 adds to the blank is taken from a blank with eight. No cell was tested for whether bonds still join the silica to the hafnia.", "check_against_measurements": "At this dose the method failed its check. With La, Al and Y, mean shifts from the blank were 0.37 V off, where predicting no shift gives 0.29, though the three came out in the measured order. From the stack with no layer, which wasn't the check's zero, they were 0.20 V off. The measured values were interpolated or scaled from other doses, and the other elements and quantities are unchecked at this one. Measured with Sc alone, in other stacks: −0.05 V for a whole film of its oxide, with fixed charge taken out (Adachi et al., ECS Transactions 11(4), 157, 2007).", "limits": "There is no silicon channel, gate metal or fixed charge, and the layer was put at the interface by hand. The potentials have no explicit long-range electrostatics. PET-MAD's energies favour large dipoles more than r²SCAN's do, so it probably exaggerates differences between layers. The slab's free faces can set its gap. The melt's height is fixed by an assumed volume for each oxide, which the added thickness mostly repeats.", "note": "This is one small glass. Its step scatters from glass to glass by 0.6 to 1.2 V, depending on the layer, so only the mean of many is a prediction. A state's shares are as the DFT code divides it among the atoms, and another division would give other shares.", "zero_of_the_shifts": "The blank only adds HfO₂ to HfO₂, which should shift nothing, yet its vacuum step lies 0.41 ± 0.05 V from that of the stack with no layer, for an unknown cause. So the zero of these shifts is unsure by about that much, and those from the blank were mostly more negative than the measured ones. This layer's mean shift is negative from the blank and positive from the stack with no layer, so the calculation doesn't show which way it moves a threshold.", "threshold_shift_of_all_cells_V": {"mean": -0.152, "standard_error": 0.078, "cells": 127, "mean_from_the_stack_with_no_layer": 0.263}, "r2SCAN": {"vacuum_step_hafnia_less_silica_eV": -0.795, "slab_gap_eV": 4.075, "highest_filled_state_shares": {"O": 0.94, "Si": 0.0, "Hf": 0.03, "Sc": 0.02}, "lowest_empty_state_shares": {"O": 0.29, "Si": 0.0, "Hf": 0.13, "Sc": 0.57}, "threshold_shift_V": -0.317, "largest_force_left_eV_per_angstrom": 0.046, "dopants": {"Sc": {"effective_coordination_number": 5.07, "oxygen_bond_angstrom": 2.094, "share_of_its_oxygens_on_Si": 0.31, "share_of_its_oxygens_on_Hf": 0.69}}, "Si_O_Si_bridges": 41, "oxygens_on_one_Si": 14, "O_O_bonds": 0}, "structure_from_the_learned_potentials": {"cell_angstrom": [10.5, 10.5, 30.0], "elements": "O O O Si O Si Si Si O O O O O O Si O Si Si O O O O O O Si O Si O O Si Si Si O Si O O O Si Si O O O O O O O O Si O O O Si O Si O O O O O O Si O Si O Si O Si O Si O Si O O O O O O O Hf O O O O O O Hf Hf Hf O Hf O Hf O O Hf O O O O O O O O O O Hf O O Hf O O O O Hf O Hf Hf O O O O Hf O Hf O O Hf O O O Hf Hf O O Hf Hf Hf Hf O Hf Hf O O Hf Sc O Sc O O O O Sc Sc O O O Sc O Sc Sc O O O O O O Sc Sc Sc O O O Sc Sc", "tags": "101000111111111001111000110001010101111100111011101011100000001001110000112112112122122211111222121211211222112211112222212112211111212222212221111111111111111111111111111111", "positions_angstrom": [[4.531, 7.942, 11.513], [4.009, 0.845, 5.864], [3.232, 1.591, 12.782], [4.506, 9.771, 5.979], [3.148, 3.468, 6.331], [2.521, 4.906, 6.928], [3.292, 4.804, 9.884], [9.179, 3.015, 9.382], [4.976, 10.454, 12.712], [1.478, 3.397, 12.511], [1.683, 2.224, 14.874], [10.154, 10.011, 12.035], [1.827, 5.129, 10.537], [10.257, 5.189, 12.338], [7.086, 2.348, 11.355], [4.399, 2.02, 8.224], [7.486, 9.611, 6.17], [4.364, 1.948, 9.819], [8.074, 1.176, 11.888], [3.646, 0.608, 10.37], [7.642, 9.201, 12.325], [7.993, 0.663, 6.029], [10.472, 0.589, 6.413], [8.596, 8.468, 5.756], [7.453, 8.653, 10.784], [8.404, 5.867, 14.116], [9.773, 7.464, 6.312], [3.448, 8.718, 5.268], [9.188, 4.302, 8.441], [3.538, 0.204, 11.939], [3.411, 1.947, 6.926], [9.945, 5.296, 13.974], [0.634, 7.739, 5.422], [2.466, 2.791, 13.584], [2.069, 1.305, 7.584], [3.772, 3.704, 13.971], [2.279, 9.759, 12.035], [8.747, 10.43, 12.718], [0.721, 4.262, 11.392], [7.938, 3.258, 10.363], [2.666, 6.396, 6.22], [0.243, 10.16, 8.809], [8.787, 8.654, 9.928], [3.534, 3.253, 10.272], [0.698, 7.759, 17.242], [9.349, 5.873, 6.239], [6.306, 9.562, 10.014], [0.89, 8.931, 11.917], [0.756, 8.217, 10.434], [8.902, 1.745, 8.307], [5.822, 1.881, 10.484], [9.834, 4.478, 6.952], [4.589, 5.564, 10.49], [9.929, 4.323, 19.758], [10.489, 3.195, 10.362], [1.863, 9.152, 7.108], [10.144, 7.732, 7.888], [6.03, 9.548, 5.397], [9.42, 3.087, 6.147], [0.948, 4.583, 7.101], [9.185, 1.55, 6.707], [3.348, 5.159, 8.285], [5.324, 6.996, 10.486], [7.209, 9.273, 7.733], [2.166, 7.961, 5.993], [8.692, 1.83, 16.946], [10.251, 8.662, 9.241], [9.58, 3.721, 14.48], [1.078, 0.036, 7.469], [4.611, 9.432, 7.576], [5.838, 8.989, 8.531], [5.655, 7.423, 8.919], [2.907, 2.586, 18.888], [8.084, 7.828, 19.934], [1.606, 4.278, 24.68], [5.545, 5.977, 19.076], [5.426, 9.5, 19.342], [4.045, 0.769, 24.73], [6.954, 9.569, 20.574], [8.338, 4.49, 20.079], [1.641, 2.532, 22.723], [6.811, 2.031, 14.946], [1.605, 0.778, 24.676], [6.858, 7.773, 24.681], [10.365, 2.807, 19.309], [5.483, 4.273, 23.207], [0.234, 4.275, 23.205], [8.151, 6.022, 24.305], [5.785, 7.703, 21.077], [4.251, 4.257, 19.226], [2.683, 9.033, 19.016], [9.379, 7.95, 18.263], [5.627, 2.574, 18.948], [4.048, 4.271, 24.731], [5.482, 0.771, 23.208], [9.296, 0.774, 24.732], [0.454, 0.796, 21.116], [1.643, 9.523, 22.722], [8.037, 0.725, 19.984], [9.298, 4.273, 24.73], [8.861, 0.166, 14.277], [0.101, 5.623, 18.987], [9.614, 2.526, 22.915], [0.489, 5.968, 14.985], [8.771, 9.657, 17.449], [8.149, 9.521, 24.306], [9.619, 9.526, 22.917], [4.366, 2.521, 22.917], [4.333, 7.729, 19.234], [0.371, 4.355, 21.12], [6.893, 6.024, 22.721], [9.617, 6.024, 22.911], [0.497, 7.716, 21.058], [2.708, 2.259, 16.791], [3.082, 7.561, 20.874], [5.508, 8.314, 13.295], [8.148, 2.523, 24.307], [4.368, 9.52, 22.914], [6.894, 9.518, 22.724], [6.857, 4.275, 24.677], [1.607, 7.772, 24.674], [1.57, 9.687, 17.494], [1.644, 6.02, 22.718], [4.516, 9.668, 16.08], [1.16, 3.746, 16.877], [4.368, 6.021, 22.914], [0.232, 0.777, 23.207], [5.726, 0.831, 21.098], [2.906, 4.254, 20.751], [5.76, 4.286, 20.996], [1.558, 9.481, 20.658], [1.69, 2.401, 20.583], [9.299, 7.772, 24.727], [8.284, 6.868, 17.107], [0.234, 7.772, 23.202], [5.486, 7.771, 23.207], [2.898, 6.02, 24.303], [2.898, 2.523, 24.306], [4.048, 7.77, 24.731], [6.914, 6.045, 20.549], [2.899, 9.52, 24.305], [6.891, 2.522, 22.724], [6.854, 0.772, 24.677], [1.784, 6.089, 20.574], [1.393, 5.74, 17.026], [4.28, 1.551, 15.497], [5.161, 1.84, 13.737], [0.161, 9.66, 19.112], [0.921, 7.889, 13.11], [2.267, 9.457, 15.702], [2.915, 6.196, 15.776], [7.744, 0.096, 15.963], [7.202, 6.676, 15.513], [6.477, 4.63, 15.781], [5.602, 6.494, 14.156], [6.867, 7.145, 11.107], [4.453, 5.133, 15.257], [3.926, 8.572, 14.324], [5.906, 2.412, 16.743], [9.521, 0.887, 18.58], [2.901, 5.927, 18.749], [4.541, 8.138, 17.242], [0.831, 1.089, 17.233], [6.5, 3.16, 12.634], [6.455, 8.995, 15.09], [3.381, 0.403, 17.529], [10.344, 2.517, 15.967], [7.535, 3.823, 14.29], [4.391, 0.787, 19.34], [4.185, 3.767, 17.013], [6.022, 0.419, 16.988], [2.886, 0.71, 20.637], [2.015, 7.725, 14.726], [6.89, 2.44, 20.596]]}, "structure_after_r2SCAN": {"cell_angstrom": [10.5, 10.5, 30.0], "elements": "O O O Si O Si Si Si O O O O O O Si O Si Si O O O O O O Si O Si O O Si Si Si O Si O O O Si Si O O O O O O O O Si O O O Si O Si O O O O O O Si O Si O Si O Si O Si O Si O O O O O O O Hf O O O O O O Hf Hf Hf O Hf O Hf O O Hf O O O O O O O O O O Hf O O Hf O O O O Hf O Hf Hf O O O O Hf O Hf O O Hf O O O Hf Hf O O Hf Hf Hf Hf O Hf Hf O O Hf Sc O Sc O O O O Sc Sc O O O Sc O Sc Sc O O O O O O Sc Sc Sc O O O Sc Sc", "tags": "101000111111111001111000110001010101111100111011101011100000001001110000112112112122122211111222121211211222112211112222212112211111212222212221111111111111111111111111111111", "positions_angstrom": [[4.336, 7.808, 11.384], [4.009, 0.845, 5.864], [3.123, 1.381, 12.566], [4.506, 9.771, 5.979], [3.148, 3.468, 6.331], [2.521, 4.906, 6.928], [3.299, 4.716, 9.874], [9.142, 3.002, 9.365], [4.874, 10.211, 12.637], [1.38, 3.269, 12.464], [1.496, 1.787, 14.64], [10.193, 10.029, 11.996], [1.832, 5.038, 10.542], [10.121, 5.015, 12.219], [7.044, 2.29, 11.315], [4.399, 2.02, 8.224], [7.486, 9.611, 6.17], [4.333, 1.846, 9.806], [8.105, 1.188, 11.859], [3.638, 0.447, 10.246], [7.71, 9.226, 12.321], [7.993, 0.663, 6.029], [10.472, 0.589, 6.413], [8.596, 8.468, 5.756], [7.416, 8.674, 10.816], [8.198, 5.574, 14.015], [9.773, 7.464, 6.312], [3.448, 8.718, 5.268], [9.188, 4.302, 8.441], [3.487, -0.03, 11.796], [3.411, 1.947, 6.926], [9.734, 5.008, 13.836], [0.634, 7.739, 5.422], [2.324, 2.489, 13.453], [2.069, 1.305, 7.584], [3.623, 3.366, 13.926], [2.253, 9.514, 11.94], [8.793, 10.452, 12.686], [0.683, 4.153, 11.329], [7.885, 3.236, 10.335], [2.666, 6.396, 6.22], [0.243, 10.16, 8.809], [8.715, 8.643, 9.896], [3.504, 3.155, 10.266], [0.441, 7.36, 17.104], [9.349, 5.873, 6.239], [6.268, 9.556, 10.023], [0.804, 8.818, 11.867], [0.67, 8.134, 10.382], [8.902, 1.745, 8.307], [5.802, 1.757, 10.447], [9.834, 4.478, 6.952], [4.647, 5.44, 10.431], [9.591, 3.899, 19.523], [10.485, 3.096, 10.282], [1.863, 9.152, 7.108], [10.144, 7.732, 7.888], [6.03, 9.548, 5.397], [9.42, 3.087, 6.147], [0.948, 4.583, 7.101], [9.185, 1.55, 6.707], [3.348, 5.159, 8.285], [5.266, 6.93, 10.431], [7.209, 9.273, 7.733], [2.166, 7.961, 5.993], [8.439, 1.438, 16.794], [10.191, 8.669, 9.225], [9.394, 3.426, 14.308], [1.078, 0.036, 7.469], [4.611, 9.432, 7.576], [5.838, 8.989, 8.531], [5.655, 7.423, 8.919], [2.58, 2.159, 18.708], [7.746, 7.411, 19.751], [1.234, 3.839, 24.457], [5.227, 5.544, 18.856], [5.112, 9.079, 19.135], [3.673, 0.33, 24.507], [6.624, 9.133, 20.362], [7.998, 4.066, 19.824], [1.27, 2.093, 22.5], [6.596, 1.74, 14.852], [1.233, 0.339, 24.453], [6.486, 7.334, 24.458], [10.052, 2.389, 19.09], [5.111, 3.834, 22.984], [-0.137, 3.836, 22.982], [7.779, 5.582, 24.082], [5.417, 7.26, 20.846], [3.924, 3.833, 19.061], [2.424, 8.671, 18.817], [9.138, 7.548, 18.139], [5.292, 2.121, 18.77], [3.676, 3.832, 24.508], [5.111, 0.332, 22.985], [8.924, 0.335, 24.509], [0.091, 0.372, 20.889], [1.272, 9.084, 22.499], [7.698, 0.294, 19.775], [8.927, 3.834, 24.507], [8.93, 0.236, 14.259], [-0.212, 5.19, 18.768], [9.242, 2.087, 22.692], [0.283, 5.685, 14.83], [8.512, 9.245, 17.267], [7.777, 9.082, 24.083], [9.247, 9.087, 22.694], [3.994, 2.082, 22.694], [4.013, 7.301, 19.034], [0.0, 3.932, 20.902], [6.521, 5.585, 22.498], [9.245, 5.585, 22.688], [0.118, 7.285, 20.8], [2.419, 1.89, 16.597], [2.703, 7.169, 20.665], [5.333, 8.003, 13.203], [7.776, 2.084, 24.084], [3.996, 9.081, 22.691], [6.522, 9.079, 22.5], [6.486, 3.836, 24.454], [1.235, 7.333, 24.451], [1.294, 9.285, 17.293], [1.272, 5.581, 22.495], [4.276, 9.324, 15.942], [0.876, 3.316, 16.593], [3.996, 5.582, 22.691], [-0.14, 0.338, 22.984], [5.382, 0.394, 20.888], [2.545, 3.832, 20.562], [5.406, 3.857, 20.774], [1.251, 9.038, 20.447], [1.336, 1.978, 20.377], [8.927, 7.332, 24.504], [8.067, 6.457, 16.988], [-0.137, 7.333, 22.979], [5.114, 7.332, 22.984], [2.527, 5.581, 24.08], [2.526, 2.084, 24.083], [3.676, 7.331, 24.508], [6.58, 5.619, 20.327], [2.527, 9.081, 24.082], [6.519, 2.083, 22.501], [6.483, 0.333, 24.454], [1.434, 5.659, 20.358], [1.1, 5.312, 16.811], [4.069, 1.181, 15.343], [5.005, 1.59, 13.626], [-0.111, 9.269, 18.907], [0.685, 7.743, 13.016], [2.018, 9.079, 15.518], [2.678, 5.831, 15.652], [7.535, -0.251, 15.816], [6.971, 6.389, 15.41], [6.254, 4.371, 15.721], [5.38, 6.184, 14.03], [6.747, 7.197, 11.196], [4.253, 4.82, 15.195], [3.732, 8.246, 14.185], [5.622, 2.016, 16.632], [9.242, 0.484, 18.42], [2.594, 5.513, 18.573], [4.302, 7.746, 17.047], [0.557, 0.674, 17.001], [6.359, 3.017, 12.586], [6.334, 8.644, 14.921], [3.122, 0.017, 17.325], [10.056, 1.946, 15.636], [7.346, 3.561, 14.274], [4.034, 0.345, 19.183], [3.912, 3.382, 16.871], [5.81, 0.02, 16.813], [2.535, 0.292, 20.475], [1.81, 7.36, 14.574], [6.559, 1.986, 20.388]]}, "run_times": ["melt and quench of 2 cells with the learned potential PET-MAD, 64 runs (174 atoms): 2,165 to 7,647 s each on 4 vCPUs (AMD EPYC, Intel Xeon).", "r²SCAN relaxation, 128 runs (174 atoms): 92 to 1,336 s each on 16 vCPUs (AMD EPYC, Intel Xeon).", "HSE06 single point, 4 runs (174 atoms): 486 to 856 s each on 16 vCPUs (AMD EPYC, Intel Xeon)."]}